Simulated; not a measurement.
{"formula": "TaMnSi", "space_group": "Amm2", "property": "electric field gradients and quadrupole couplings", "method": {"name": "r²SCAN", "program": "dft", "known_error": "In our tests on 74 crystals, none a known magnet or with a U, 83 quadrupole couplings lay typically 10% from the measured ones, but small ones can be far off, and in four salts with nearly degenerate d orbitals Fe's Mössbauer splittings were mostly 1.6 to 3 times too large."}, "notes": ["The gradients are for atoms at rest. Vzz is the tensor's principal value of largest size. A coupling is the size of eQVzz/h, for the isotope's tabulated quadrupole moment Q (Stone, IAEA, INDC(NDS)-0833, 2021). A site's number counts its element's sites in the structure's order.", "Spin–orbit coupling is left out, which can move the gradients at and beside Ta. In our tests it moved some heavy elements' by next to nothing, and Bi's in Bi₂Se₃ by over half.", "The gradients are those of the magnetic state, whose order, uneven filling of the orbitals or slight distortion can give a site a gradient or an asymmetry that the structure's symmetry forbids. Where it makes a site's atoms differ, the largest is given. An NQR line leaves out the hyperfine field of that order, which would split it.", "The remaining notes are on the crystal's structure and ground state.", "A non-collinear magnetic order, of which none was calculated, may be lower.", "r²SCAN can give a metal moments that are too large, or that the real one lacks, and can choose the wrong order."], "caution": "Some of these results are doubtful; see the notes after them.", "values": {"sites": {"Ta1": {"Vzz_1e21_V_per_m2": -7.02, "asymmetry": 0.53, "isotope": "181Ta", "quadrupole_coupling_size_MHz": 538, "highest_NQR_line_MHz": 112}, "Ta2": {"Vzz_1e21_V_per_m2": -7.19, "asymmetry": 0.35, "isotope": "181Ta", "quadrupole_coupling_size_MHz": 551, "highest_NQR_line_MHz": 117}, "Mn1": {"Vzz_1e21_V_per_m2": 0.97, "asymmetry": 0.03, "Vzz_axis": "along b", "isotope": "55Mn", "quadrupole_coupling_size_MHz": 7.76, "highest_NQR_line_MHz": 2.33}, "Mn2": {"Vzz_1e21_V_per_m2": -0.75, "asymmetry": 0.33, "Vzz_axis": "towards a neighbouring Si", "isotope": "55Mn", "quadrupole_coupling_size_MHz": 6.0, "highest_NQR_line_MHz": 1.76}, "Si1": {"Vzz_1e21_V_per_m2": -0.77, "asymmetry": 0.8}, "Si2": {"Vzz_1e21_V_per_m2": 0.08, "asymmetry": 0.46}}}, "structure": {"cell": {"a": 3.516, "b": 11.162, "c": 6.441}, "sites": [["Ta", "2a", 0, 0, 0], ["Ta", "4d", 0, 0.2049, 0.3804], ["Mn", "2b", 0.5, 0, 0.3368], ["Mn", "4e", 0.5, 0.1253, 0.7103], ["Si", "2a", 0, 0, 0.5883], ["Si", "4e", 0.5, 0.1669, 0.0848]], "relaxed_in": "r²SCAN", "starting_structure": "a calculated one from the Materials Project"}, "ground_state": {"method": "r²SCAN", "program": "dft", "energy_above_hull_meV_per_atom": 24, "magnetic_order": "antiferromagnetic"}, "notes_on_the_results": {"notes": ["By Löwdin's projections, Mn1's d orbitals hold 5.84 electrons, and dxy + dx²−y² − (dxz + dyz)/2 − dz² is +0.11, with z along the axis of Vzz; Mn2's d orbitals hold 5.85 electrons, and dxy + dx²−y² − (dxz + dyz)/2 − dz² is −0.02, with z along the axis of Vzz. These counts move charge from anions to cations, so they compare only between sites with like neighbours, and to about 0.03 electron. A positive imbalance makes Vzz more positive, but uneven p orbitals, which aren't counted, often outweigh it.", "At Ta1, Ta2, Si1 and Si2, a coarser mesh of k-points may change the gradient by up to a quarter, or by 0.04 × 10²¹ V/m² where it is small.", "Where the asymmetry is near 1, Vzz's sign and axis say little.", "The remaining notes are on the crystal's structure and ground state.", "The crystal's structure is within 0.1 Å of space group P-62m.", "The crystal's relaxation began in space group Ima2 with 18 atoms in the primitive cell, and ended within 0.03 Å of the higher symmetry of space group Amm2.", "The crystal lies 24 meV per atom above another structure of this formula, one built by analogy with a form of TaFeSi, in space group Pnma."]}, "run_times": {"this_property": ["r²SCAN single point with electric field gradients, 2 runs (36 atoms, spin-polarised): 87 s (96 k-points) and 2.5 min (192 k-points) on 16 vCPUs (AMD EPYC).", "r²SCAN single point (36 atoms, 200 k-points, spin-polarised): 2.5 min on 16 vCPUs (AMD EPYC).", "Together these used 1.7 vCPU-hours."]}}